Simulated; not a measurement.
{"formula": "Cr2C", "space_group": "P-31m", "property": "plasma frequency and Fermi velocity", "method": {"name": "r²SCAN", "program": "The DFT code and BoltzTraP2 26.3.1", "known_error": "In our tests on 28 metals, its plasma frequencies missed the measured ones by 13% in the median and were mostly too high, most of all in the magnets Fe and FeSn, at 1.7 and 2.6 times the measured."}, "notes": ["BoltzTraP2 interpolated the bands from 1579 irreducible k-points. The sums over the Fermi surface are at 300 K, without spin–orbit coupling, averaged over magnetic domains. The plasma frequency is Drude's, unscreened. All electrons are taken to have one mean free path λ, which isn't calculated. Correlations that make electrons heavier are left out.", "These are the figures of the magnetic order that is given, and can change much with that order.", "The remaining notes are on the crystal's structure and ground state.", "r²SCAN puts the magnetic metals Cr, Fe and Co too low in energy beside many of their compounds, so one that has been made can seem unstable, most of all where that element is among its competing phases.", "r²SCAN can give a metal moments that are too large, or that the real one lacks, and can choose the wrong order."], "caution": "Some of these results are doubtful; see the notes after them.", "values": {"plasma_frequency_eV": 0.98, "rms_fermi_velocity_1e5_m_per_s": 1.31, "resistivity_times_mean_free_path_1e-16_ohm_m2": 72.4, "lowest_plasma_frequency_eV": 0.93, "highest_plasma_frequency_eV": 1.0, "resistivity_times_mean_free_path_along_best_axis_1e-16_ohm_m2": 71.1, "resistivity_times_mean_free_path_along_worst_axis_1e-16_ohm_m2": 75.0}, "structure": {"cell": {"a": 4.916, "c": 4.487}, "sites": [["Cr", "6k", 0.3491, 0, 0.2347], ["C", "1a", 0, 0, 0], ["C", "2d", "1/3", "2/3", 0.5]], "relaxed_in": "r²SCAN", "starting_structure": "a calculated one from the Alexandria database"}, "ground_state": {"method": "r²SCAN", "program": "dft", "energy_above_hull_meV_per_atom": 21, "magnetic_order": "antiferromagnetic"}, "notes_on_the_results": {"notes": ["The plasma frequency is 1.00 eV in the ab plane and 0.93 along c, with a root mean square of 0.98. On their own k-mesh, these sums have 0.22 states per eV and atom at the Fermi level.", "The resistivity times λ is 71.1 × 10⁻¹⁶ Ω m² in the ab plane and 75.0 along c, with a harmonic mean of 72.4.", "In this method it has few carriers, whose number rests on a slight overlap of the bands, so these figures are only rough.", "The remaining notes are on the crystal's structure and ground state.", "Another structure of this formula, one built by analogy with a form of V₂C, in space group Pbcn, lies 16 meV per atom below the crystal.", "A non-collinear magnetic order, of which none was calculated, is likely to be lower.", "In its magnetic order, a distortion strains the crystal by up to 1.2% and shifts atoms by up to 0.02 Å, which is averaged out in the structure that is given."]}, "run_times": {"this_property": ["r²SCAN single point with band energies, 6 runs (9 atoms, 1,200 k-points, spin-polarised): from 38 s (bands at 320 k-points) to 50 s (bands at 789 k-points) on 16 vCPUs (AMD EPYC), summing to 4.2 min.", "BoltzTraP2, band interpolation and Boltzmann transport, 3 runs (9 atoms, 10 bands): from 6 s (222 irreducible k-points) to 15 s (1,579 irreducible k-points) on 4 vCPUs (AMD EPYC), summing to 27 s.", "Together these used 70 vCPU-minutes."]}}